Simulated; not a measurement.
{"material": "amorphous La₆₁Y₃₉ oxide", "nominal_atomic_percent": {"La": 24.4, "O": 60.0, "Y": 15.6}, "how_its_cells_were_made": "The learned potential PET-MAD-S 1.6 cooled 6 melts of about 100 atoms (starting temperature 3900 to 4400 K) at 86 to 280 K/ps, with its pressure corrected to DFT's, to 45% of their starting temperature, and then to 300 K in a few ps. VASP, in r²SCAN+rVV10 without spin, then relaxed each glass's atoms and volume at 0 K. Springs kept the hot anions from pairing. So fast a quench leaves more disorder than a real glass has, and the composition may really crystallise or unmix.", "cell": "Number 2 of 6. One cell's values scatter about the glass's.", "atoms_in_the_cell": {"La": 25, "O": 60, "Y": 15}, "structure": {"method": "A learned potential's quench, last relaxed in r²SCAN+rVV10 by our DFT code.", "cubic_cell_side_angstrom": 11.853, "positions_angstrom": {"La": [[8.1, 10.03, 2.31], [4.25, 0.74, 10.36], [3.61, 4.61, 4.3], [4.11, 7.37, 10.76], [2.84, 8.57, 5.12], [0.87, 0.25, 8.43], [0.49, 2.64, 4.84], [9.1, 4.71, 3.58], [7.8, 6.36, 0.24], [6.76, 2.73, 5.19], [3.65, 2.04, 6.94], [9.77, 2.46, 7.44], [10.62, 9.19, 8.5], [3.22, 1.4, 2.3], [4.85, 10.23, 0.78], [5.44, 5.98, 7.58], [0.58, 10.84, 3.22], [2.1, 7.38, 2.08], [6.55, 2.7, 1.5], [0.09, 6.43, 11.0], [9.22, 0.2, 10.77], [9.04, 5.98, 7.24], [6.26, 7.15, 3.41], [9.53, 11.1, 5.55], [5.26, 11.12, 4.33]], "O": [[6.82, 6.77, 5.61], [2.71, 2.26, 4.53], [7.74, 3.96, 11.59], [8.58, 7.73, 2.08], [7.26, 4.77, 8.23], [9.25, 9.01, 6.73], [5.81, 9.31, 2.65], [4.89, 5.21, 10.03], [4.92, 2.71, 11.52], [10.3, 1.99, 0.18], [7.47, 10.31, 4.65], [10.27, 4.48, 8.64], [11.72, 6.39, 1.55], [1.24, 2.09, 7.09], [0.98, 8.46, 10.02], [0.13, 4.07, 11.29], [2.85, 11.72, 0.27], [10.89, 3.42, 2.86], [6.81, 11.69, 10.32], [0.41, 9.22, 1.48], [5.46, 0.93, 6.02], [7.11, 7.67, 8.36], [2.92, 10.69, 3.69], [2.19, 2.97, 0.98], [0.49, 0.81, 1.86], [8.68, 4.04, 5.78], [8.34, 2.07, 9.28], [8.17, 2.42, 3.21], [3.96, 7.68, 8.49], [4.89, 9.32, 5.85], [7.11, 5.24, 2.3], [10.68, 11.38, 7.61], [2.24, 2.32, 9.89], [4.85, 4.02, 6.17], [3.29, 0.06, 8.28], [3.96, 6.85, 3.52], [1.36, 4.88, 3.74], [10.16, 9.98, 3.43], [6.36, 10.38, 7.89], [5.33, 2.08, 8.67], [2.04, 9.39, 7.17], [11.48, 7.08, 7.51], [11.29, 2.06, 9.35], [5.08, 3.1, 3.21], [5.34, 0.36, 2.07], [8.71, 0.02, 1.19], [11.68, 4.23, 6.35], [2.4, 6.45, 6.17], [8.2, 1.12, 6.43], [2.46, 5.87, 0.36], [10.99, 0.73, 4.39], [10.17, 6.49, 4.53], [4.53, 9.91, 10.18], [1.82, 5.44, 9.38], [0.14, 11.52, 10.61], [9.07, 9.75, 10.12], [6.24, 8.15, 11.61], [0.77, 8.06, 4.07], [3.12, 8.76, 0.58], [9.71, 5.97, 11.03]], "Y": [[0.62, 1.7, 11.52], [1.4, 10.02, 11.59], [6.92, 9.42, 9.82], [1.78, 7.34, 8.13], [6.82, 0.62, 8.08], [7.08, 8.85, 6.45], [10.69, 7.88, 2.87], [10.08, 1.42, 2.3], [0.3, 6.18, 5.44], [0.61, 3.79, 8.53], [6.44, 3.56, 9.86], [0.62, 4.34, 1.71], [9.8, 3.7, 10.65], [4.09, 9.89, 7.99], [3.08, 4.07, 11.01]]}}, "density": {"method": "The volume that VASP's r²SCAN+rVV10 gave after the learned potential's quench.", "known_error": "It was 4% from the measured density (root mean square) in 45 oxide glasses and dense films.", "g_per_cm3": 5.75}, "thermal_conductivity": {"method": "Calculated by the harmonic theory of Allen and Feldman, in r²SCAN+rVV10 without spin, by our plane-wave PAW DFT code. That relaxed the cell's atoms again at its volume, to 0.003 eV/Å, and found its force constants by perturbation theory, at 500 eV and Γ. They were interpolated to 4×4×4 wavevectors, with the long-ranged forces of the Born charges. A mode's diffusivity sums its couplings to the others by the heat flux, and we gave that sum's delta function a Gaussian's standard deviation of 0.86 meV, which is four spacings of the lower half of the modes. The modes have Bose–Einstein statistics, and the structure is frozen at every temperature. Anharmonicity, the long free paths of sound waves, any electrons' heat and a film's interfaces are left out.", "known_error": "It usually reads low, and it failed its check on films. For about 55 bulk oxide glasses at room temperature, it gave a median 0.8 of the measured value, and 0.65 to 1.1 for eight in ten. About a quarter of those were measured as diffusivities, which we multiplied by our own heat capacities. For 19 oxide and nitride films the median was 0.8 too, but that range was 0.5 to 1.6, and it predicted the changes between one laboratory's films no better than assuming none. In–Zn and In–Ga–Zn oxides read 0.45 to 0.75, and no oxide of Hf or Zr could be checked. Other temperatures are nearly unchecked, and the cold values can be much lower still, as Si₃N₄'s was at 100 K.", "cautions": ["Some of these results are doubtful; see the notes after them."], "at_300_k_w_per_m_k": 0.731, "along_x_y_and_z_at_300_k_w_per_m_k": [0.753, 0.729, 0.712], "by_temperature_w_per_m_k": {"100 K": 0.424, "150 K": 0.558, "200 K": 0.642, "250 K": 0.696, "300 K": 0.731, "400 K": 0.772, "500 K": 0.793, "600 K": 0.805}, "notes_on_the_results": {"cautions": ["In this cell, the Bragg reflections are near or over our limit for a glass, so there may be some crystalline order."]}}, "dielectric_response": {"method": "Perturbation theory in r²SCAN+rVV10 by our DFT code, on a shifted 2×2×2 mesh, with the ions' part from the harmonic modes at Γ. One soft mode can dominate that part in a cell.", "known_error": "These weren't themselves checked against measurements. In 356 oxide cells both constants were a median 2% above those of a method in VASP, whose static constant erred by about 25% against measured oxides. That one was 1.6 to 1.8 times too high for five of nine films with much La or Zr, and only 0.4 to 0.6 of the four highest measured constants, those of Nb₂O₅, SrTa₂O₆, LaLuO₃ and a bismuth borate.", "electronic_dielectric_constant": 4.12, "static_dielectric_constant": 24.2, "mean_born_charges_e": {"La": 4.02, "O": -2.59, "Y": 3.65}}, "notes_on_the_results": {"remarks": ["2 of the 6 melts showed Bragg peaks at first, and ended amorphous only when cooled again, faster."]}, "run_times": ["r²SCAN+rVV10 relaxation, perturbation theory with a field and Allen–Feldman sums in our DFT code (100 atoms): 818 s on 16 vCPUs (Intel Xeon)."]}